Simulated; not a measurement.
{"formula": "PdSeO3", "space_group": "P2_1/m", "property": "point defect", "of": {"defect": "Er on Pd's site"}, "method": {"name": "DD-RSH-CAM supercell at one k-point, with the atoms held where r²SCAN+rVV10 left them after a search in PBEsol, and corrected for its size, with the 4f electrons of Er held in the core, as many as Er³⁺ has", "program": "VASP 6.6.1, with our DFT code for the band gap and the permittivities, and pydefect 0.10.1 for the correction", "known_error": "This sort of defect wasn't checked systematically, but donors' levels deeper than 0.1 eV were 0.4 eV from measured ones on average, and anion vacancies' 0.2 eV; any level at which the 4f shell of Er gains or loses an electron is missing, and so is any charge that needs one."}, "notes": ["Charges from +1 to −1 were calculated, in a supercell of 60 atoms whose images lie 9.9 Å apart. There, at one mean-value k-point, away from Γ, VASP relaxed ten defect structures with PBEsol, and then, with r²SCAN+rVV10, the best at each charge that the defect held. A relaxation stops, often at its first step in the second functional, once it is predicted to gain under 4 meV more in the first or 8 meV in the second, and that gain is counted. One that runs out of steps may have up to 50 meV left. The size correction (after Kumagai and Oba) uses a static permittivity of 5.1 to 7.5 by axis.", "VASP then ran DD-RSH-CAM on three of the defect's structures and on the perfect cell, with the atoms held. Those are the states that were stable in r²SCAN or might become so, and the hybrid hasn't tested any other charge. The valence-band top is the perfect cell's highest level, moved by r²SCAN's step from its k-point to the true top, and the gap of 4.5 eV is DD-RSH-CAM's by our DFT code. DD-RSH-CAM's share of exact exchange falls from 100% at short range to 21% at long range, which is the inverse of the crystal's electronic permittivity, and is half way between at 0.4 Å. Where a band edge is made of d levels whose shell isn't full, DD-RSH-CAM's gap can be far too wide: by 1 to 3 eV in the monoxides from MnO to NiO (Liu et al., 2020, J. Phys.: Condens. Matter 32, 015502). In our tests it is 0.7 eV too wide in TiO₂, whose shell is empty, and in LiCoO₂, whose cobalt has no moment, it is 6.5 eV where HSE06 gives 4.2.", "The remaining notes are on the crystal's structure and ground state.", "In our tests on compounds of Rh, Ir, Pd, Pt or Au with oxygen or a halogen, the gap in r²SCAN+rVV10 was typically 30 to 50% narrower than HSE06's, which may itself be too wide."], "caution": "Some of these results are doubtful; see the notes after them.", "values": {"stable_charges": null, "transition_levels": null}, "structure": {"cell": {"a": 3.87, "b": 6.385, "c": 6.112, "beta": 96.4}, "sites": [["Pd", "2a", 0, 0, 0], ["Se", "2e", 0.4376, 0.25, 0.6696], ["O", "2e", 0.2926, 0.25, 0.9411], ["O", "4f", 0.2966, 0.5395, 0.2901]], "relaxed_in": "r²SCAN+rVV10", "starting_structure": "a measured one from the Crystallography Open Database"}, "ground_state": {"method": "r²SCAN+rVV10", "program": "our DFT code", "energy_above_hull_meV_per_atom": 5, "magnetic_order": "none"}, "notes_on_the_results": {"notes": ["Its levels in DD-RSH-CAM aren't settled, since not every run finished soundly.", "Counting from the valence-band top, the study from r²SCAN+rVV10's energies, in HSE06's gap of 2.8 eV, has (+1/0) at 1.70 eV. That puts (+1/0) 1.14 eV below HSE06's conduction-band bottom.", "These further numbers aren't settled. By DD-RSH-CAM's own states, at +1 and 0, (+1/0) lies 1.95 eV below the conduction-band bottom."]}, "run_times": {"this_property": ["Our DFT code, r²SCAN DFPT permittivity and Born charges with their ground state (10 atoms, 108 k-points, further k-points of its own for the field's response): 18 s on 16 vCPUs (AMD EPYC).", "Our DFT code, RPA@r²SCAN dielectric matrix at one q-point with its ground state (10 atoms, 4 k-points, 626 empty bands, 150 eV screening cutoff): 10 s on 16 vCPUs (AMD EPYC).", "Our DFT code, DD-RSH-CAM single point (10 atoms, 112 k-points): 81 s on 16 vCPUs (AMD EPYC).", "Our DFT code, DD-RSH-CAM's screened stand-in single point with band energies (10 atoms, 112 k-points, bands at 3 k-points): 1.8 min on 16 vCPUs (AMD EPYC).", "Our DFT code, r²SCAN single point, 2 runs (10 atoms): 4 s (60 k-points) and 9 s (240 k-points) on 4 vCPUs (Intel Xeon 6975P-C).", "Our DFT code, r²SCAN single point with band energies, 4 runs (10 atoms): from 6 s (60 k-points, bands at 29 k-points) to 31 s (60 k-points, bands at 144 k-points) on 4 vCPUs (Intel Xeon), summing to 61 s.", "Our DFT code, HSE06 single point with band energies (10 atoms, 112 k-points, bands at 3 k-points): 76 s on 16 vCPUs (AMD EPYC).", "Our DFT code, r²SCAN DFPT Γ-point phonons, permittivity and Born charges with their ground state (10 atoms, 108 k-points, further k-points of its own for the field's response): 64 s on 4 vCPUs (AMD EPYC 9R45).", "pydefect, finite-size charge corrections, 9 runs: 2 to 3 s each on 4 vCPUs, summing to 22 s.", "Its runs, timed or not, include those on the perfect crystal, and the semilocal search for the defect's structures."]}}